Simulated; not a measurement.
{"formula": "Co2Ge", "space_group": "P6_3/mmc", "property": "orbital make-up of the electronic states", "method": {"name": "r²SCAN, with Löwdin's projections of the states", "program": "our DFT code", "known_error": "In our tests on 61 crystals, our DFT code and VASP agreed within 0.05 eV on a centre and 1 point on a share nine times in ten, but another choice of orbitals often changes a share by 10 to 60% of itself, and typically moves a centre by 0.1 eV, or by 0.3 for an early metal's d and 0.7 for a metal's p."}, "notes": ["Our DFT code projects the states on free atoms' orbitals, made orthogonal by Löwdin's method, and our own script averages over energy, so counts and shares are approximate.", "A shell's centre is the mean energy of the middle 80% of its filled states, over all its element's atoms, and its marks are the means around their 10% and 90% points. Its count includes its share of the bonds, so a formally empty shell has one too.", "Energies are from the Fermi level, and states are counted down to −12 eV, or −17 for Ge 4s and Ge 4p. A shell may have gaps between its marks, so its centre is a mean and needn't be a level. Weight in a distant band can pull a mark far out, and the centre too.", "Densities of states are of both spins, and are converged to about 5%, except beside narrow peaks and in dips. Those at the Fermi level are averaged over about 0.1 eV, so beside a steep edge they take in its tail.", "The rest of the states lies in shells that aren't named, such as most elements' outer s, or in no orbital, as between the atoms. Most metals' empty p shells aren't projected on, so their neighbours' counts and shares take in part of that weight.", "The remaining notes are on the crystal's structure and ground state.", "A real form can lie above another if it is made at high pressure or temperature. DFT can also misrank two forms, as r²SCAN puts rutile above anatase, and hcp Co above bcc.", "r²SCAN puts the magnetic metals Cr, Fe and Co too low in energy beside many of their compounds, so one that has been made can seem unstable, most of all where that element is among its competing phases.", "A non-collinear magnetic order, of which none was calculated, may be lower.", "r²SCAN can give a metal moments that are too large, or that the real one lacks, and can choose the wrong order."], "caution": "The crystal's structure or ground state is in some doubt; see the notes after the results.", "structure": {"cell": {"a": 4.034, "c": 4.901}, "sites": [["Co", "2a", 0, 0, 0], ["Co", "2c", "1/3", "2/3", 0.25], ["Ge", "2d", "1/3", "2/3", 0.75]], "relaxed_in": "r²SCAN", "starting_structure": "a calculated one from the Materials Project"}, "values": {"filled_shells": {"Co 3d": {"electrons_per_atom": 7.9, "centre_eV": -2.0, "lower_mark_eV": -4.3, "upper_mark_eV": -0.5}, "Ge 4s": {"electrons_per_atom": 1.4, "centre_eV": -9.93, "lower_mark_eV": -11.8, "upper_mark_eV": -5.4}, "Ge 4p": {"electrons_per_atom": 3.1, "centre_eV": -4.65, "lower_mark_eV": -7.4, "upper_mark_eV": -1.9}}, "states_at_the_fermi_level_per_eV_per_atom": 0.62, "mean_states_per_eV_per_atom_in_ranges_from_the_fermi_level": {"−1.5 to 0 eV": 1.58, "−0.3 to 0 eV": 0.78, "0 to 0.3 eV": 0.62, "0 to 1.5 eV": 0.59}, "shares_at_the_fermi_level_percent": {"Co 3d": 85, "Ge 4p": 7, "Ge 4s": 1, "the rest": 6}, "states_at_the_fermi_level_per_eV_per_atom_of_its_element": {"Co 3d": 0.8, "Ge 4s": 0.025, "Ge 4p": 0.14}}, "ground_state": {"method": "r²SCAN", "program": "our DFT code", "energy_above_hull_meV_per_atom": 138, "magnetic_order": "antiferromagnetic"}, "notes_on_the_results": {"notes": ["Within 1.5 eV of the Fermi level the density of states, per eV and atom and averaged over about 0.1 eV, is highest (2.14) at −1.35 eV. It stays above half of that from −2.28 to −0.23 eV. Within 1.5 eV of the Fermi level it is lowest (0.43) at the upper end of that range.", "The remaining notes are on the crystal's structure and ground state.", "Another structure of this formula, one from the Materials Project in space group Pnma, lies 56 meV per atom below the crystal.", "In its magnetic order, a distortion strains the crystal by up to 1.3% and shifts atoms by up to 0.09 Å, which is averaged out in the structure that is given."]}, "run_times": {"this_property": ["Our DFT code, r²SCAN single point with density of states (12 atoms, 315 k-points, 2,240-point k-mesh for the density of states, spin-polarised): 34 s on 16 vCPUs (AMD EPYC)."]}}